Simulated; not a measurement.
{"series": "on bare Pt(111): a precursor of Si dissociates at its bond to Cl", "what_changes": "the rest of the precursor", "about": "These values are gathered from the members' own records, and the series may have further members that aren't given here. A pair of members is compared in the methods that have both. The methods disagree on it if two put it in opposite orders, each by more than any stated margin, and it's otherwise too close to tell if one is within that margin. Signs are counted likewise. A percentage is null where the mean size is within the margin. Agreement between methods doesn't show that they're right.", "quantities": [{"quantity": "the reaction energy, in eV", "methods_and_checks": ["Plane-wave PAW DFT on slabs in the DFT code, with no zero-point terms. A learned potential proposed the structures, r²SCAN+rVV10 converged them, and any other method is a single point on those. This sort of step missed our check against measurements. Against 10 barriers from the gas to the dissociation of H₂, CH₄ and NH₃ on elemental metals, derived from experiments, r²SCAN+rVV10 was off by 0.34 eV on average (55% of their mean size), and too low in 9. Of 24 differences over 0.3 eV between those cases, r²SCAN+rVV10 had the right sign in 24, and was off by 0.26 eV (35%) on average. Most of the references are for a rigid face, where ours relaxes. That of H₂ on Ru is on the way in from the gas, where ours is a later saddle. No precursor was checked. RPBE has no dispersion term, so can put a state that dispersion binds, as it does a large adsorbed molecule, far too high. The methods' agreement is therefore also counted without it."], "members": [{"member": "SiCl₄", "note": "Its own record lists a doubt.", "r²SCAN+rVV10": -1.83, "rev-vdW-DF2": -1.39, "RPBE": 0.14}, {"member": "SiH₂Cl₂", "note": "Its own record lists a doubt.", "r²SCAN+rVV10": -1.57, "rev-vdW-DF2": -1.15, "RPBE": 0.18}], "agreement": {"margin": 0.03, "all methods but RPBE": {"on_each_member's_sign": {"agree": 2, "disagree": 0}, "on_each_pair's_order": {"agree": 1, "disagree": 0}}, "all methods": {"on_each_member's_sign": {"agree": 0, "disagree": 2}, "on_each_pair's_order": {"agree": 1, "disagree": 0}}, "rev-vdW-DF2 against r²SCAN+rVV10": {"on_each_member's_sign": {"agree": 2, "disagree": 0}, "on_each_pair's_order": {"agree": 1, "disagree": 0}, "mean_difference": 0.43, "mean_absolute_difference_as_percent_of_the_mean_size": 25.3, "mean_absolute_difference_in_changes_between_members_as_percent_of_their_mean_size": 7.7}, "RPBE against r²SCAN+rVV10": {"on_each_member's_sign": {"agree": 0, "disagree": 2}, "on_each_pair's_order": {"agree": 1, "disagree": 0}, "mean_difference": 1.86, "mean_absolute_difference_as_percent_of_the_mean_size": 109.4, "mean_absolute_difference_in_changes_between_members_as_percent_of_their_mean_size": 84.6}}}]}